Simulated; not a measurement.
{"formula": "HoAu2", "space_group": "I4/mmm", "property": "relaxed structure and ground state", "method": {"name": "r²SCAN", "program": "VASP 6.6.1", "in_general": "The crystal is relaxed with density functional theory in VASP, a plane-wave PAW code, using r²SCAN, a meta-GGA functional, with spin. DFT starts from a learned potential's guess (PET-MAD or PET-OMat) where that lies near the starting structure, and from the starting structure too where the guess goes far. A few collinear magnetic orders are tried wherever a moment survives, and the relaxation keeps the starting symmetry unless such an order lowers it. All this is at 0 K, for perfectly ordered crystals, without zero-point energy, spin–orbit coupling, a Hubbard U or long-range dispersion forces. VASP gives the energies, forces and stresses, and our own optimiser moves the atoms and the cell, with the stress corrected for the finite cutoff.", "caveats": ["Holding 4f in the core leaves false steps in formation energy. Beyond La's own error against measurement, our sesquioxides in plain r²SCAN are bound too weakly by 0.4 eV for each Pr, 0.2 for Nd and 0.1 for Sm, Gd or Lu, and too strongly by 0.1 for Tb to Er and 0.25 for Tm.", "The steps are smaller in halides and alloys. The energy above competing phases mostly cancels these steps. A frozen 4f shell overstates the lanthanides' contraction. In our r²SCAN tests against measured cells, insulators' volumes were typically 2% too large with Pr or Nd and 1 to 2% too small with Dy to Tm, against 0.5% too large with Y, La or Lu.", "Our PAW files hold the 4f electrons of Ho in the core, as those of a trivalent ion, so its 4f moments and levels are left out unless a method treats that shell by name."]}, "notes": ["Ho is calculated as trivalent, with its 4f electrons held in the core, so their moment and levels are left out.", "Holding 4f in the core leaves false steps in formation energy. Beyond La's own error against measurement, our sesquioxides in plain r²SCAN are bound too weakly by 0.4 eV for each Pr, 0.2 for Nd and 0.1 for Sm, Gd or Lu, and too strongly by 0.1 for Tb to Er and 0.25 for Tm. The steps are smaller in halides and alloys. The energy above competing phases mostly cancels these steps. A frozen 4f shell overstates the lanthanides' contraction. In our r²SCAN tests against measured cells, insulators' volumes were typically 2% too large with Pr or Nd and 1 to 2% too small with Dy to Tm, against 0.5% too large with Y, La or Lu."], "structure": {"cell": {"a": 3.703, "c": 8.958}, "sites": [["Ho", "2a", 0, 0, 0], ["Au", "4e", 0, 0, 0.3353]], "relaxed_in": "r²SCAN", "starting_structure": "a measured one from the Crystallography Open Database", "before_relaxation": {"space_group": "I4/mmm", "cell": {"a": 3.677, "c": 8.94}, "sites": [["Ho", "2a", 0, 0, 0], ["Au", "4e", 0, 0, 0.333]]}}, "values": {"volume_Å3_per_atom": 20.47, "density_g_per_cm3": 15.11, "band_gap_eV": 0.0, "magnetic_order_without_4f_moments": "none"}, "measured": ["Measured at an unlisted temperature: a = 3.677 Å and c = 8.940 Å (Atoji, The Journal of Chemical Physics, 1972; COD 1510419). The relaxed volume is 1.6% larger. In the measured cell, the relaxed fractional coordinates put every atom within 0.03 Å of its measured place."], "notes_on_the_results": {"notes": ["Relaxed HoAu₂: space group I4/mmm, 3 atoms in the primitive cell, 20.47 Å³ per atom, 15.11 g/cm³", "Neighbours: Ho has 10 Au (2 at 3.00 and 8 at 3.01 Å) and 4 Ho at 3.70 Å. Au has 5 Au (1 at 2.95 and 4 at 3.03 Å) and 5 Ho (1 at 3.00 and 4 at 3.01 Å).", "Formation energy: −0.951 eV per atom, from hcp Ho (space group P6_3/mmc) and fcc Au (space group Fm-3m).", "Magnetism: no moments. No lower state came from starting with parallel spins. Ho's 4f moment is left out, since its 4f electrons are held in the core.", "Band gap (r²SCAN): none, so it is a metal. The density of states at the Fermi level, averaged over about 0.1 eV, is 0.34 per eV per atom."]}, "run_times": {"this_calculation": ["VASP, r²SCAN single point, 3 runs (3 atoms, light settings): from 36 s (400 k-points) to 75 s (400 k-points, spin-polarised) on 4 vCPUs (AMD EPYC), summing to 2.5 min.", "The learned potential PET-OMat, finite-difference Hessian to precondition DFT's relaxation, 2 runs (3 atoms): 10 s each on 4 vCPUs (AMD EPYC).", "VASP, r²SCAN relaxation (3 atoms, 400 k-points, 2 steps): 1.7 min on 4 vCPUs (AMD EPYC).", "VASP, r²SCAN relaxation (3 atoms, 1,728 k-points, 2 steps): 71 s on 16 vCPUs (Intel Xeon).", "VASP, r²SCAN single point with band energies (3 atoms, 864 k-points, bands at 153 k-points): 2.7 min on 4 vCPUs (AMD EPYC).", "Together these used 48 vCPU-minutes."]}}